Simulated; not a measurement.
{"reaction": "Li(MeCp) → Li + MeCp", "what": "Loss of MeCp from (methylcyclopentadienyl)lithium as a radical, in the gas", "ligands": {"MeCp": "methylcyclopentadienyl"}, "about": "Each species is calculated as one uncharged molecule in vacuum, in its lowest form found, whatever its form in a real solid, liquid or vapour. Molecules are chosen to fill series, and some have never been made.", "series": ["Loss of MeCp from M(MeCp) as a radical, in the gas", "Loss of X from LiX as a radical, in the gas"], "method": {"program": "The DFT code, in Gaussian basis sets, with all electrons and scalar relativity (X2C).", "structures": "Shapes, conformers and spins were searched with the learned potential OrbMol-v2. The lowest few of each spin were then relaxed in PBE0-D3(BJ), which also gave the harmonic vibrations. That used x2c-TZVPPall on C and H, and the energies' basis on other atoms.", "energies": "Single points on those structures, each with a search for lower electronic states, in x2c-TZVPPall (quadruple zeta from K on) with added diffuse functions, and with no counterpoise correction. Open shells are unrestricted, and so is a singlet where that lowers it. Each species has the spin that is lowest in ωB97M-V, which is the main method. ωB97M(2) is a double hybrid.", "CCSD(T)": "On restricted Hartree–Fock orbitals, in x2c-TZVPPall, plus MP2's change on going to x2c-QZVPPall with added diffuse functions. Hf to Hg instead have cc-pwCVTZ-PP and cc-pwCVQZ-PP, with core potentials. The valence is correlated, with any shells just under it, and the rest is frozen. It isn't extrapolated to a complete basis.", "thermal_terms": "An ideal gas at 1 bar, of rigid rotors with PBE0-D3(BJ)'s unscaled harmonic vibrations. The entropy of modes under about 100 cm⁻¹ is damped by Grimme's formula. Only one conformer counts, so entropies and free energies of floppy molecules are rough. All the methods share these terms, and the spin–orbit shift.", "charges_and_bond_orders": "Intrinsic charges and spin populations come from the DFT code's own form of intrinsic atomic orbitals, and bond orders are Wiberg–Mayer indices in similar orbitals.", "spin_orbit_coupling": "Only degenerate radicals' first-order lowering is counted, from their PBE0 orbitals, or for a free atom from the DFT code's built-in PBE atom."}, "check_against_measurements": "This reaction counts as unchecked, as the check had too few cases like it. On 36 measured main-group bond enthalpies (nearly all to H, halogens or alkyls, and none of them to Ga or In), ωB97M-V is off by a mean of 10 kJ/mol (3.1%), and passes the marks that were set beforehand.", "check_of_the_search": "Of 139 random reactions that were searched again, with 2.5 times the effort and other random starts, 0 of 263 species and 2 of 32 saddles came out over 4 kJ/mol lower. The largest fall in a barrier was 41 kJ/mol (13%). The reaction enthalpies moved by a mean of 0.1 kJ/mol (0.04%). That leaves out 1 whose repeat hadn't ended.", "products_less_reactants": {"enthalpy_at_298_K_kJ_per_mol": {"ωB97M-V": 347.4, "PBE0-D3(BJ)": 329.9, "r²SCAN-D4": 323.6, "ωB97M(2)": 343.8, "CCSD(T)": 345.2}, "agreement": "The 5 values agree on its sign. They span 24 kJ/mol, or 7% of ωB97M-V's.", "its_parts_kJ_per_mol": {"ωB97M-V electronic energy": 355.8, "spin–orbit shift": 0.0, "PBE0-D3(BJ) zero-point energy": -13.8, "heating to 298 K": 5.4}, "PBE0-D3(BJ)_entropy_at_298_K_J_per_mol_K": 138, "ωB97M-V_Gibbs_energy_at_1_bar_kJ_per_mol": {"298 K": 306, "500 K": 278, "700 K": 250}, "D3(BJ)_dispersion's_part_of_PBE0's_value_kJ_per_mol": 3.1}, "the_broken_bond_in_PBE0-D3(BJ)": {"ligand": "MeCp", "binds": "by 5 of its 5 possible donor atoms", "distances_Å": {"Li–C": [2.076, 2.076, 2.082, 2.082, 2.1]}, "sum_of_those_bonds'_orders": 0.25, "ligand's_intrinsic_charge_e": -0.93, "ligand's_Bader_charge_e": -0.87, "electronic_energy_to_part_the_unrelaxed_fragments_kJ_per_mol": 357, "their_relaxation_afterwards_kJ_per_mol": {"the rest": 0, "the ligand": -20}}, "ceilings_on_the_rate": {"method": "A rough ceiling, as no path was searched: the equilibrium constant, times the rate at which the two products would rejoin if every collision of hard spheres 5 Å across did so, and at most kT/h. A barrier to rejoining, a change of spin or the need to line up makes the real rate lower, perhaps by powers of ten. It's the forward rate alone, in the high-pressure limit, so a small molecule at a reactor's pressure can be far slower, and a surface far faster. The rates aren't checked against measurements, and an error of 10 kJ/mol changes one 8-fold at 300 °C. The methods share their entropies, whose error can be tenfold too, and isn't in the spread.", "200 °C": {"log10_of_the_rate_per_s": {"ωB97M-V": -20.9, "PBE0-D3(BJ)": -19.0, "r²SCAN-D4": -18.3, "ωB97M(2)": -20.5, "CCSD(T)": -20.7}, "spread_across_methods_in_powers_of_ten": 2.6, "in_ωB97M-V": {"set_by": "the products' parting", "ΔH_kJ_per_mol": 349, "log10_of_the_prefactor_of_exp(−ΔH/RT)_per_s": 17.6}}, "300 °C": {"log10_of_the_rate_per_s": {"ωB97M-V": -14.3, "PBE0-D3(BJ)": -12.7, "r²SCAN-D4": -12.1, "ωB97M(2)": -13.9, "CCSD(T)": -14.1}, "spread_across_methods_in_powers_of_ten": 2.2, "in_ωB97M-V": {"set_by": "the products' parting", "ΔH_kJ_per_mol": 349, "log10_of_the_prefactor_of_exp(−ΔH/RT)_per_s": 17.5}}, "400 °C": {"log10_of_the_rate_per_s": {"ωB97M-V": -9.6, "PBE0-D3(BJ)": -8.2, "r²SCAN-D4": -7.7, "ωB97M(2)": -9.3, "CCSD(T)": -9.4}, "spread_across_methods_in_powers_of_ten": 1.8, "in_ωB97M-V": {"set_by": "the products' parting", "ΔH_kJ_per_mol": 349, "log10_of_the_prefactor_of_exp(−ΔH/RT)_per_s": 17.5}}}, "species": [{"species": "Li(MeCp)", "name": "(methylcyclopentadienyl)lithium", "formula": "C6H7Li", "spin": "singlet", "starts_relaxed": {"by the learned potential": 24, "by DFT, until clearly higher": 1}, "in_PBE0-D3(BJ)": {"bonds_to_the_centre": [{"ligand": "MeCp", "count": 1, "binds": "by 5 of its 5 possible donor atoms", "distances_Å": {"Li–C": [2.076, 2.076, 2.082, 2.082, 2.1]}, "sum_of_those_bonds'_orders": 0.25, "ligand's_intrinsic_charge_e": -0.93}], "centre's_charge_e": {"intrinsic": 0.93, "Bader": 0.87}, "dipole_moment_D": 3.75, "highest_filled_level_eV": -5.74, "orbital_gap_eV": 4.98, "zero_point_energy_kJ_per_mol": 294.9, "entropy_at_298_K_J_per_mol_K": 321, "strongest_harmonic_infrared_bands_[cm⁻¹,km/mol]": [[583, 41], [778, 149], [840, 52], [1050, 30], [3035, 53]], "atoms_Å": "Li 0.000 0.000 0.000; C -1.247 -1.232 -1.122; C -1.094 0.003 -1.792; C -2.195 0.916 -2.229; C 0.284 0.169 -2.055; C 0.976 -0.961 -1.560; C 0.028 -1.829 -0.982; H -2.187 -1.659 -0.801; H -2.559 0.648 -3.225; H -1.864 1.955 -2.278; H -3.052 0.869 -1.553; H 0.727 1.007 -2.576; H 2.041 -1.134 -1.625; H 0.235 -2.786 -0.525"}}, {"species": "Li", "name": "lithium atom", "formula": "Li", "spin": "doublet", "⟨S²⟩_in_ωB97M-V": 0.75, "in_PBE0-D3(BJ)": {"centre's_intrinsic_spin_population": 1.0, "dipole_moment_D": 0.0, "highest_filled_level_eV": -3.81, "orbital_gap_eV": 3.04, "zero_point_energy_kJ_per_mol": 0.0, "entropy_at_298_K_J_per_mol_K": 139, "atoms_Å": "Li 0.000 0.000 0.000"}}, {"species": "MeCp", "name": "methylcyclopentadienyl radical", "formula": "C6H7", "smiles": "CC1=CC=C[CH]1", "spin": "doublet", "⟨S²⟩_in_ωB97M-V": 0.765}], "run_times": ["search over shapes, conformers and spins, with the learned potential OrbMol-v2, 2 runs (13 to 14 atoms): 31 to 39 s each on 4 vCPUs (AMD EPYC).", "PBE0-D3(BJ) relaxations and vibrations, in the DFT code, 3 runs (1 to 14 atoms): 8 to 108 s each on 4 vCPUs (AMD EPYC).", "single points in four functionals, with PBE0's charges and bond orders, in the DFT code, 3 runs (1 to 14 atoms): 13 to 112 s each on 4 vCPUs (AMD EPYC).", "CCSD(T) in a triple-zeta basis, and MP2 in a quadruple-zeta one, in the DFT code, 2 runs (13 to 14 atoms): 50 to 118 s each on 16 vCPUs (AMD EPYC).", "CCSD(T) in a triple-zeta basis, and MP2 in a quadruple-zeta one, in the DFT code (1 atoms): 5 s on 4 vCPUs (AMD EPYC).", "PBE0-D3(BJ) single points of the two unrelaxed fragments, in the DFT code (13 atoms): 13 s on 4 vCPUs (AMD EPYC)."]}